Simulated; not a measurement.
{"formula": "ZrTiI6", "space_group": "C2/m", "property": "Bader charges", "method": {"name": "r²SCAN+U+rVV10 (U = 1.4 eV on Ti), with Bader's analysis of the density", "program": "our DFT code", "known_error": "In our tests on over 100 crystals, our DFT code's and VASP's mean charges of an element differed by 0.01 e in the median, and by about 0.3 e at most, in perchlorates, where our DFT code's match a calculation with all the electrons."}, "notes": ["A Bader charge is not an oxidation state: in a salt it's usually smaller, and in an alloy it also counts how the atoms share the space.", "Our own script averages the atoms' charges, and gives any maximum of the density on a bond between two like atoms of a non-metal or metalloid to those atoms.", "The values leave out spin–orbit coupling.", "The remaining notes are on the crystal's structure and ground state.", "In our tests on five chlorides and bromides, the gap in r²SCAN with a U was up to 1.5 eV too narrow.", "r²SCAN+U+rVV10 can choose the wrong magnetic order, or give one to a crystal that really has none.", "With a U, an order of the d orbitals can distort a crystal far more than it really does."], "values": {"mean_charges_e": {"Zr": 1.97, "Ti": 1.42, "I": -0.56}, "mean_basin_volumes_Å3": {"Zr": 14.2, "Ti": 12.7, "I": 46.3}}, "structure": {"cell": {"a": 7.219, "b": 12.503, "c": 6.771, "beta": 90.21}, "sites": [["Zr", "2a", 0, 0, 0], ["Ti", "2c", 0, 0, 0.5], ["I", "4i", 0.323, 0, 0.2469], ["I", "8j", 0.1597, 0.1617, 0.751]], "relaxed_in": "r²SCAN+U+rVV10 (U = 1.4 eV on Ti)", "starting_structure": "a calculated one from the Open Quantum Materials Database"}, "ground_state": {"method": "r²SCAN+U+rVV10", "program": "our DFT code", "energy_above_hull_meV_per_atom": 0, "magnetic_order": "antiferromagnetic"}, "notes_on_the_results": {"notes": ["The remaining notes are on the crystal's structure and ground state.", "The crystal's structure is within 0.1 Å of space group P-31m.", "The crystal's relaxation began in space group P-31m with 8 atoms in the primitive cell, and didn't keep that symmetry."]}, "run_times": {"this_property": ["Our DFT code, r²SCAN+U+rVV10 single point with Bader charges (16 atoms, 60 k-points, spin-polarised): 84 s on 16 vCPUs (Intel Xeon)."]}}